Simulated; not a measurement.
{"formula": "NaSnBrCl2", "space_group": "P2_1/m", "property": "spin–orbit splittings at the band edges", "method": {"name": "r²SCAN with spin–orbit coupling", "program": "dft", "known_error": "In our tests on 11 semiconductors with no atom heavier than tellurium, r²SCAN's split-off energies were typically 5% under the measured ones (in Carrier and Wei, arXiv:cond-mat/0403409), while its gaps are usually too narrow, and its spin splittings have had only one test against measurement (Sakano et al., arXiv:1205.3005)."}, "notes": ["The bands, and so the gap, were made self-consistent with spin–orbit coupling, with no atom moved.", "The crystal has an inversion, which with time reversal keeps every level twofold, so no band's spins are split.", "Coordinates of k are in the reciprocal axes of the conventional cell.", "The remaining notes are on the crystal's structure and ground state.", "The gap of a halide in r²SCAN+rVV10 is typically 25 to 35% too narrow, by our tests."], "caution": "The crystal's structure or ground state is in some doubt; see the notes after the results.", "structure": {"cell": {"a": 6.274, "b": 5.249, "c": 8.734, "beta": 74.94}, "sites": [["Na", "2e", 0.1703, 0.25, 0.0915], ["Sn", "2e", 0.2521, 0.25, 0.5832], ["Br", "2e", 0.5268, 0.25, 0.2303], ["Cl", "2e", -0.0483, 0.25, 0.8552], ["Cl", "2e", 0.9063, 0.25, 0.4452]], "relaxed_in": "r²SCAN+rVV10", "starting_structure": "a calculated one from the Alexandria database"}, "values": {"r²SCAN_gap_without_the_coupling_eV": 2.86, "r²SCAN_gap_with_the_coupling_eV": 2.8, "valence_top_at": "near k = (0.24, 0.39, −0.23)", "conduction_bottom_at": "near k = (0.5, 0.32, 0.5)", "valence_spin_splitting_meV": 0, "valence_spin_splitting_coefficient_α_eV_Å": 0, "conduction_spin_splitting_meV": 0, "conduction_spin_splitting_coefficient_α_eV_Å": 0}, "ground_state": {"method": "r²SCAN+rVV10", "program": "dft", "energy_above_hull_meV_per_atom": 91, "magnetic_order": "none"}, "notes_on_the_results": {"notes": ["Without the coupling, neither edge is a threefold level that lies clear of the other bands, so no split-off energy is given.", "The remaining notes are on the crystal's structure and ground state.", "The crystal's relaxation moved far from the starting structure."]}, "run_times": {"this_property": ["r²SCAN single point, 2 runs (10 atoms): 12 s (36 k-points) and 12 s (144 k-points) on 4 vCPUs (Intel Xeon).", "r²SCAN single point with band energies (10 atoms, 36 k-points, bands at 98 k-points): 9 s on 16 vCPUs (Intel Xeon).", "r²SCAN single point with band energies, 2 runs (10 atoms, 36 k-points): 11 s (bands at 15 k-points) and 13 s (bands at 61 k-points) on 4 vCPUs (Intel Xeon).", "r²SCAN+SOC single point with band energies (10 atoms, 36 k-points, with a search for the band edges over many further k-points): 19 s on 16 vCPUs (Intel Xeon).", "Together these used 11 vCPU-minutes."]}}